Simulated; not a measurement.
{"material": "amorphous Ga₂₇Sb₁₀Ge₈Te₅₅", "family": "selector and phase-change alloys", "design": {"base": "Te", "second": "Ge", "second_percent": 8, "third": "Ga", "third_percent": 27, "fourth": "Sb", "fourth_percent": 10}, "nominal_atomic_percent": {"Ga": 27.0, "Ge": 8.0, "Sb": 10.0, "Te": 55.0}, "method": "One cell of this glass, which learned potentials quenched from the melt and DFT then relaxed. One cell's values scatter about the glass's. The melts were cooled under a load, which was chosen to bring six trial glasses near their measured densities. So fast a quench leaves more disorder than a real glass has, and the composition may really crystallise or unmix. VASP then calculated the cells in r²SCAN+rVV10 at one k-point, without spin. A cell counts as relaxed if no force is over 0.15 eV/Å. A learned potential proposes how the ions follow a strain or a field, and directions in which it slides are pinned. That can leave one cell's modulus a fifth too high. The moduli are Voigt's averages, an upper bound. Neighbours are counted within 0.4 Å of the sum of their covalent radii but not across four-membered rings, and their means are over the atoms. The mean bond length averages each kind of bond's median. The formation energy is from the elements' crystals and molecules, whose runs had their own cutoff and k-meshes, with no correction. The electrons' responses are plain r²SCAN's. The spectrum is of independent electrons on a finer mesh, with the empty bands raised by HSE06's shift. Tauc's line is fitted where α is 100,000 to 400,000 per cm. The index is at 1550 nm, from that spectrum alone. The index leaves out the defects' absorption, below the Tauc gap or under 0.25 eV in r²SCAN. A nearly gapless cell's index can be a fifth from the others'.", "check_against_measurements": {"summary": "Against measurements on chalcogenide films and glasses, this method's mean error, and its root-mean-square error in a change, were: density 3% low and 4% (32 cases, and 1 with no value); Young's modulus 14% low and 20% (32 cases); index 7% high and 11% (18 cases); dielectric constant κ 4% high and 24% (8 cases, and 2 with no value); Tauc gap 22% low and 29% (27 cases). Over amorphous materials of all sorts, they were 1% high and 2% for 50 bond lengths, and 1% high and 13% for 53 coordination numbers. Between like materials the Tauc gap did no better than predicting no change. There were too few cases to judge dielectric constant κ. No formation energy or thermal conductivity was compared.", "properties": {"density": {"bar": "met", "least_change_taken_as_resolved": "10%"}, "Young's modulus": {"bar": "missed, with an error in a change of 20%, against a bar of 13% and 44% for predicting no change", "least_change_taken_as_resolved": "22%"}, "refractive index": {"bar": "missed, with an error in a change of 11%, against a bar of 3.5% and 22% for predicting no change", "least_change_taken_as_resolved": "13%"}, "mean bond length": {"bar": "missed, with an error in a change of 2.7% among films, against a bar of 2% and 22% for predicting no change", "least_change_taken_as_resolved": "4%"}, "mean coordination number": {"bar": "missed, with an error in a change of 13% (15% among films), against a bar of 10% and 69% for predicting no change", "least_change_taken_as_resolved": "17%"}}, "failed": {"Tauc gap, between like materials": "an error in a change of 29%, against a bar of 9% and 24% for predicting no change"}}, "atoms_in_the_cell": {"Ga": 28, "Ge": 8, "Sb": 10, "Te": 56}, "density_g_per_cm3": 5.372, "youngs_modulus_gpa": 25.356, "mean_coordination": 3.078, "mean_bond_length_angstrom": 2.711, "formation_energy_ev_per_atom": -0.16, "static_dielectric_constant": 21.623, "refractive_index": 4.103, "tauc_gap_ev": 0.528, "bulk_modulus_gpa": 19.132, "shear_modulus_gpa": 9.911, "electronic_dielectric_constant": 13.497, "hse06_gap_between_levels_at_gamma_ev": 0.632, "failures": [], "structure_from_the_learned_potential": {"cubic_cell_side_angstrom": 14.88, "positions_angstrom": {"Ga": [[8.215, 1.686, 4.24], [13.472, 14.193, 5.007], [5.078, 14.364, 11.053], [11.354, 14.722, 13.256], [0.562, 0.327, 8.069], [12.087, 0.991, 10.209], [3.83, 10.833, 8.337], [3.669, 13.907, 14.411], [9.56, 7.294, 9.269], [8.983, 3.654, 8.809], [4.953, 3.567, 8.52], [10.296, 8.154, 13.229], [13.066, 11.7, 1.329], [1.756, 11.091, 0.156], [1.535, 8.265, 10.438], [11.159, 14.738, 4.649], [11.997, 11.102, 4.646], [5.474, 10.889, 0.957], [9.28, 10.363, 10.973], [14.575, 10.914, 7.794], [10.298, 4.196, 3.628], [13.29, 2.664, 6.566], [9.39, 1.911, 11.617], [3.596, 7.731, 2.563], [2.323, 5.123, 11.945], [1.21, 5.667, 7.457], [14.354, 8.063, 13.972], [14.829, 0.123, 14.31]], "Ge": [[2.923, 14.521, 8.327], [1.842, 7.977, 6.754], [5.766, 3.57, 12.459], [2.805, 3.144, 13.67], [6.024, 13.918, 2.925], [5.52, 9.98, 4.555], [8.038, 10.069, 7.561], [11.945, 6.044, 0.5]], "Sb": [[0.884, 5.083, 3.552], [8.321, 12.528, 3.123], [0.179, 2.435, 2.52], [7.827, 6.75, 5.177], [3.347, 13.536, 5.891], [6.93, 13.083, 12.505], [2.895, 1.604, 3.024], [4.411, 3.106, 1.09], [8.445, 4.647, 0.092], [3.454, 4.09, 4.455]], "Te": [[11.84, 2.376, 12.521], [5.279, 0.879, 8.813], [4.707, 5.205, 10.589], [11.668, 3.603, 1.458], [4.155, 12.086, 2.917], [12.287, 13.402, 11.182], [8.748, 0.24, 13.507], [7.27, 7.426, 7.921], [7.906, 11.622, 0.496], [9.541, 7.235, 0.801], [8.206, 4.179, 11.376], [10.64, 2.294, 5.665], [2.699, 3.422, 7.158], [14.362, 12.077, 3.725], [10.302, 12.626, 6.018], [10.597, 6.456, 4.85], [6.001, 5.709, 14.093], [3.99, 7.461, 5.221], [13.875, 5.112, 6.031], [13.545, 13.371, 7.656], [10.569, 9.688, 8.734], [2.755, 5.55, 1.302], [1.718, 9.525, 2.226], [7.918, 12.345, 10.023], [14.868, 8.186, 4.792], [11.035, 5.226, 8.912], [5.729, 0.236, 0.546], [9.608, 0.115, 2.489], [3.117, 12.626, 10.157], [5.963, 8.486, 1.871], [3.967, 8.52, 9.431], [10.789, 10.692, 13.048], [11.038, 10.413, 2.302], [0.129, 14.311, 11.806], [13.897, 7.365, 1.537], [2.997, 0.685, 12.408], [5.626, 12.023, 6.818], [8.262, 7.925, 11.548], [14.068, 2.313, 9.154], [14.26, 10.8, 13.923], [0.261, 2.813, 14.485], [1.975, 7.691, 13.054], [14.629, 10.146, 10.259], [8.352, 9.556, 4.894], [1.584, 13.737, 1.087], [12.916, 9.269, 6.441], [1.987, 10.964, 6.426], [7.096, 3.8, 6.983], [0.476, 5.802, 10.038], [12.585, 14.322, 0.643], [7.695, 4.007, 2.833], [9.641, 1.046, 9.121], [0.414, 1.152, 5.451], [4.016, 11.348, 13.619], [12.417, 6.583, 12.727], [5.801, 0.782, 4.84]]}}, "structure_relaxed_by_dft": {"cubic_cell_side_angstrom": 14.99, "positions_angstrom": {"Ga": [[8.218, 1.792, 4.498], [13.593, 14.291, 4.983], [5.075, 14.555, 11.171], [11.498, 14.918, 13.367], [0.506, 0.257, 8.164], [12.144, 1.128, 10.268], [3.875, 10.953, 8.453], [3.745, 13.99, 14.581], [9.562, 7.276, 9.283], [8.961, 3.637, 8.846], [4.959, 3.625, 8.617], [10.347, 8.231, 13.289], [13.126, 11.881, 1.348], [1.734, 11.173, 0.134], [1.483, 8.466, 10.459], [11.243, 14.823, 4.7], [12.126, 11.145, 4.715], [5.5, 10.994, 0.952], [9.272, 10.394, 10.976], [14.694, 11.08, 7.862], [10.512, 4.209, 3.668], [13.505, 2.673, 6.523], [9.377, 1.915, 11.687], [3.604, 7.717, 2.414], [1.578, 4.933, 11.873], [1.234, 5.747, 7.395], [14.497, 8.256, 14.049], [0.023, 0.114, 14.485]], "Ge": [[2.951, 14.736, 8.393], [2.006, 8.045, 6.786], [5.563, 3.651, 12.57], [3.196, 3.19, 13.991], [6.134, 13.868, 3.045], [5.546, 9.93, 4.478], [7.909, 10.007, 7.608], [12.093, 6.284, 0.665]], "Sb": [[1.024, 5.089, 3.538], [8.491, 12.512, 3.146], [0.264, 2.455, 2.571], [7.894, 6.698, 5.191], [3.319, 13.637, 5.986], [6.935, 13.181, 12.538], [2.955, 1.508, 3.164], [4.672, 2.829, 1.295], [8.54, 4.81, 0.04], [3.533, 3.974, 4.547]], "Te": [[11.849, 2.472, 12.579], [5.371, 0.93, 8.934], [4.414, 5.151, 10.664], [12.013, 3.814, 1.529], [4.172, 12.099, 2.956], [12.508, 13.66, 11.274], [8.852, 0.183, 13.575], [7.242, 7.316, 7.944], [7.952, 11.722, 0.492], [9.608, 7.383, 0.775], [8.063, 4.104, 11.36], [10.971, 2.318, 5.742], [2.675, 3.413, 7.243], [14.461, 12.124, 3.719], [10.412, 12.675, 6.069], [10.681, 6.481, 4.916], [6.038, 5.745, 14.23], [4.029, 7.493, 5.069], [14.021, 5.103, 5.961], [13.521, 13.474, 7.673], [10.494, 9.701, 8.687], [2.902, 5.446, 1.281], [1.735, 9.589, 2.222], [7.784, 12.336, 10.061], [0.054, 8.264, 4.857], [11.044, 5.192, 8.961], [5.856, 0.115, 0.666], [9.608, 0.069, 2.625], [3.178, 12.828, 10.222], [5.98, 8.556, 1.802], [3.962, 8.614, 9.517], [10.818, 10.758, 13.021], [11.132, 10.518, 2.338], [0.218, 14.528, 11.93], [14.113, 7.671, 1.565], [3.097, 0.691, 12.651], [5.614, 12.094, 6.803], [8.311, 7.939, 11.61], [14.154, 2.354, 9.14], [14.31, 10.999, 14.037], [0.483, 2.756, 14.726], [1.883, 7.825, 13.039], [14.888, 10.54, 10.363], [8.403, 9.539, 4.995], [1.65, 13.771, 1.142], [13.099, 9.323, 6.512], [2.006, 11.062, 6.537], [7.087, 3.802, 6.989], [0.14, 6.297, 9.744], [12.703, 14.536, 0.689], [8.001, 3.976, 2.821], [9.71, 1.029, 9.178], [0.464, 1.08, 5.542], [4.029, 11.437, 13.721], [12.513, 6.654, 12.994], [5.844, 0.636, 4.922]]}}, "run_times": ["melt and quench on a learned NEP in LAMMPS, and an anneal on PET-MAD-S 1.6, 6 runs (98 to 102 atoms): 776 to 855 s each on 4 vCPUs (AMD EPYC).", "r²SCAN+rVV10 relaxation in VASP, 6 runs (98 to 102 atoms): 441 to 1,586 s each on 16 vCPUs (AMD EPYC, Intel Xeon).", "r²SCAN response to a field in VASP, 4 runs (98 to 102 atoms): 1,695 to 4,295 s each on 16 vCPUs (AMD EPYC).", "r²SCAN+rVV10 force constants in VASP, 4 runs (98 to 102 atoms): 417 to 850 s each on 16 vCPUs (AMD EPYC, Intel Xeon).", "r²SCAN+rVV10 elastic constants in VASP, 6 runs (98 to 102 atoms): 720 to 964 s each on 16 vCPUs (AMD EPYC, Intel Xeon).", "HSE06 levels in VASP, 4 runs (98 to 102 atoms): 94 to 205 s each on 16 vCPUs (AMD EPYC, Intel Xeon).", "r²SCAN optical spectrum in VASP, 4 runs (98 to 102 atoms): 480 to 799 s each on 16 vCPUs (AMD EPYC)."]}